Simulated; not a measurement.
{"formula": "Hg2CdSe3", "space_group": "Cc", "property": "surface energy and work function", "of": {"face": "(0 0 1)", "terminations": ["half a plane of Hg2Cd, with 3 Se at 0.88 Å beneath it as cut", "half a plane of Hg2Cd, with 3 Se at 2.65 Å beneath it as cut"]}, "method": {"name": "r²SCAN+rVV10 on a slab", "program": "dft", "known_error": "In our r²SCAN tests, work functions were 0.2 eV too low on average and up to 0.7 (37 faces of 16 crystals), and five elements' mean surface energies within 21% of measurement; compounds' are untested."}, "notes": ["The surface stress is rough: in our test on one face of a metal, it went from 0.8 to 1.9 N/m with the mesh and the thickness.", "The cut leaves half of one plane on each side, and a face that ends in a whole plane can have very different values.", "The cut breaks 8.2 Hg–Se (2.66 Å) and 4.1 Cd–Se (2.64 Å) bonds per nm², for the two new faces together.", "The slab's two sides differ, so its energy and stress are their means, and any pair of numbers is in the order of the terminations.", "The slab is bare and stoichiometric. A learned potential (PET-OMat) chose its cut and starting positions, from which r²SCAN+rVV10 relaxed it, with its middle held. A reconstruction may have been missed, and no other thickness was tried.", "The values leave out spin–orbit coupling."], "caution": "Some of these results are doubtful; see the notes after them.", "structure": {"cell": {"a": 7.507, "b": 13.003, "c": 7.514, "beta": 109.53}, "sites": [["Hg", "4a", 0.001, 0.0832, 0.0008], ["Hg", "4a", 0, 0.2505, 0.5], ["Cd", "4a", 0.5001, 0.0833, 0.4993], ["Se", "4a", 0.3737, 0.4163, 0.1246], ["Se", "4a", 0.377, 0.082, 0.1266], ["Se", "4a", 0.3762, 0.249, 0.6243]], "relaxed_in": "r²SCAN+rVV10", "starting_structure": "a calculated one from the Alexandria database", "slab": {"atoms": 48, "thickness_A": 14.2, "surface_cell": {"a": 7.51, "b": 13.0, "gamma": 90.0}}}, "values": {"mean_surface_energy_J_per_m2": 0.73, "work_function_eV": [5.61, 5.2], "mean_tensile_surface_stress_averaged_over_directions_N_per_m": 0.7, "outer_atoms_move_out_from_slab_middle_A": [{"Cd": -0.85, "Hg": -0.8}, {"Cd": -0.2, "Hg": {"least": -0.72, "greatest": -0.61}}]}, "ground_state": {"method": "r²SCAN+rVV10", "program": "dft", "energy_above_hull_meV_per_atom": 20, "magnetic_order": "none"}, "notes_on_the_results": {"notes": ["Relaxing forms new Se–Se bonds of 2.38 Å.", "It moves Hg atoms by up to 1.5 Å, so the values are of a face that has rearranged, and may no longer end as it was cut.", "Another cut of this face gives 0.63 J/m², as the mean of its two sides.", "The remaining notes are on the crystal's structure and ground state.", "The ground state's bands, in r²SCAN+rVV10, touch or overlap only slightly, and that functional can close a real gap."]}, "run_times": {"this_property": ["The learned potential PET-OMat, first guess at the structure, which DFT may not use (12 atoms): 13 s on 4 vCPUs (Intel Xeon).", "The learned potential PET-OMat, screening and relaxations of candidate slabs, 3 runs (at most 112 atoms): from 52 s (1 face) to 4.6 min (15 faces) on 16 vCPUs, summing to 7.9 min.", "r²SCAN+rVV10 relaxation in a fixed cell, 2 runs (24 atoms, 25 k-points, cell with vacuum): 56 s (5 steps) and 85 s (8 steps) on 16 vCPUs (AMD EPYC).", "r²SCAN+rVV10 relaxation in a fixed cell, 2 runs (24 atoms, 25 k-points, cell with vacuum, 7 steps): 7 s each on one H100 GPU.", "r²SCAN+rVV10 single point, 2 runs: 6 s (24 atoms, 64 k-points, cell with vacuum) and 6 s (12 atoms, 704 k-points) on one H100 GPU.", "r²SCAN+rVV10 single point, 2 runs: 6.7 min (24 atoms, 64 k-points, cell with vacuum) and 7.6 min (12 atoms, 640 k-points) on 4 vCPUs (Intel Xeon).", "r²SCAN+rVV10 single point, 2 runs (24 atoms, 64 k-points, cell with vacuum): 83 s each on 16 vCPUs (AMD EPYC).", "r²SCAN+rVV10 single point with band energies (24 atoms, 64 k-points, bands at 20 k-points, cell with vacuum): 3.0 min on 16 vCPUs (Intel Xeon).", "r²SCAN+rVV10 single point with band energies, 2 runs (24 atoms, 64 k-points, bands at 20 k-points, cell with vacuum): 1.8 to 2.1 min each on 16 vCPUs (AMD EPYC).", "r²SCAN+rVV10 relaxation in a fixed cell, 2 runs (48 atoms, 15 k-points, cell with vacuum): 3.2 min (7 steps) and 8.2 min (15 steps) on 16 vCPUs (AMD EPYC).", "r²SCAN+rVV10 single point, 3 runs: from 2.5 min (48 atoms, 40 k-points, cell with vacuum) to 4.1 min (24 atoms, 400 k-points) on 16 vCPUs (AMD EPYC), summing to 9.8 min.", "Together these used 12 vCPU-hours and 27 s of an H100.", "These runs were for 6 cuts of its faces together."]}}